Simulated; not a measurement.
{"property": "capture of carriers at a defect's level", "host": "monoclinic ZrO₂", "formula": "ZrO2", "space_group": "P2_1/c", "defect": "Sr on a site of Zr", "symbol": "Sr_Zr", "level": "(0/-1)", "method": "Every value is calculated by DFT, and not measured, in our plane-wave PAW DFT code. Each is under its method's name: the screened hybrid HSE06; DD-r²SCAN, which is r²SCAN with a share of 1/ε∞ = 0.206 of unscreened exact exchange; the middle-range hybrid HISS; or plain r²SCAN, whose gap is too narrow. The cell has 144 sites, on r²SCAN's lattice, with one mean-value k-point and smooth cutoffs centred on 510 eV (HSE06 and HISS) and 540 eV (DD-r²SCAN and r²SCAN). Each charge's start came from a search of many sites, shapes and spins in r²SCAN and HSE06, on an earlier build. HSE06 relaxed those starts. To find two states that a downhill path joins, one charge's structure is then given the other charge and relaxed. Each method relaxed both states at those spins, and followed each along the line through the minima, with closed shells kept unpolarised. Lower electronic states were searched for at both minima's structures, and not at the other points. The points take a looser SCF tolerance than the default, which moved a test's energy by under 0.2 meV. Where the carrier leaves its orbital on the defect, the difference of the two curves is extended as a straight line. Levels have Kumagai and Oba's correction (Phys. Rev. B 89, 195205), and count from that method's own band edges. The ions beyond the cell are added, as a second vibration that a point charge displaces, to the relaxation energies, Huang–Rhys factors, light, barriers and cross-sections. Cross-sections follow Alkauskas, Yan and Van de Walle (Phys. Rev. B 90, 075202), on each method's anharmonic curves. All take HSE06's electron–phonon coupling with the bands within 26 meV of the edge, uncorrected for the cell's charge, and a point charge's Sommerfeld factor at HSE06's harmonic mean mass. That analysis is by our own code. There is no spin–orbit coupling, dispersion term, vibrational entropy or narrowing of the gap by vibrations.", "lab_check": {"result": "This kind missed most of the marks that were set before it was compared with measurements. Only its levels passed. The figures are HSE06's, mostly for Si, Ge and GaN, and no gate oxide or silicon nitride was checked.", "levels": "Passed in HSE06 and DD-r²SCAN, and missed in the other two. 55 of 57 were found, and missed by 0.13 eV on average (10% of the gap), and by up to 0.67. DD-r²SCAN's missed by 0.13, HISS's by 0.18 and r²SCAN's by 0.28. Differences within a host missed by 0.14 eV, which is 90% of their mean size, though those over 0.2 eV had the right sign in 93% of pairs. The only three in oxides (Ga₂O₃ and ZnO) were all about 0.4 eV too shallow (34 to 71% of their depth). HSE06's gaps of GaN and AlN are 8% too narrow, and the other hybrids' 5 to 16% too wide. Oxides' gaps may be further off.", "relaxation_energies": "Missed. 20 were too large by 0.17 eV on average (53% of the measured mean), as an offset and not a factor, and the other hybrids' were larger still. In GaN about 0.07 eV of that comes from how the measured ones are defined. Changes within a host were good to 28%, and those over 0.1 eV had the right sign in 96% of pairs. Ten phonon energies were 37% too low, largely as they leave out the ions beyond the cell.", "light": "Missed. All 16 energies were too low, by 0.45 eV on average (17%; DD-r²SCAN's missed by 12% and HISS's by 11%) and by up to 1.3 in ZnO, though changes over 0.2 eV within a host all had the right sign. Ten widths in GaN were within 11% on average, but their order was unreliable.", "cross_sections": "Missed badly. 30 of 44 got a value. The 16 that release under three times their relaxation energy were off by a median factor of 10, and by up to 10⁵. The other 14 were off by a median factor of about 6,000, and by up to 10¹⁰ or more, nearly all too low, as were all 7 at attractive centres.", "barriers": "Missed. The cross-sections' own had a value for only 11, which missed by 0.02 eV on average, or as much as their size. Of the 16 classical barriers on the curves, 8 were under 0.1 eV, and the rest were 0.12 to 2.3 eV. So a high barrier or a small cross-section here doesn't show that the real capture is slow."}, "known_error": "A random sample, of 69 levels of 25 defects, was repeated in HSE06 in a cell about twice as large, at one k-point. In gaps over 2 eV the levels moved by 0.3% of the gap on average, the relaxation energies by 1.5% of their mean and the barriers by 5% of theirs. In narrower gaps those were 1.3%, 7% and 27%, the last mostly in a few cases. Cross-sections typically moved under twofold, but at worst by over 10⁵ (in Ge). By the later, fuller set of those repeats, about one in nine distances between the minima, and one in seven Huang–Rhys factors, moved by 10% or more. Searching 26 crossings in all coordinates changed their barriers by about 20% of their mean, and lowered 5 by over 0.1 eV. In a small cell, VASP's HSE06 repeated 172 sums of the two relaxation energies to 0.3% of their mean in the wider gaps, and to 0.5% in the narrower. In one more it ended in another electronic state, and was 55% higher. A barrier that rests on an extended curve is rough. Searching 61 defects again, with three times the random moves, found a lower state at 7 of their 183 stable charges (4%).", "definitions": "Q is the mass-weighted distance along the straight line from the higher charge's minimum (x = 0) to the lower's (x = 1). A charge's relaxation energy is its energy at the other's structure above its own minimum. Its phonon energy is from the cell's curvature along Q about that minimum, and its Huang–Rhys factor counts the phonons in its relaxation. A barrier on the curves is the least classical energy at which the two states meet, with the carrier at its band's edge. Tunnelling or a crossing off the line can make a real activation energy far lower, and a repulsive centre's field adds to it. Marcus's is (released − λ)²/4λ, for the mean relaxation energy λ, where the two are within twofold. A capture is inverted if it releases more than the final charge's relaxation energy. Light's energies are vertical ones, between the level and that band's edge. They're given where they lie in the gap and both charges keep the carrier on the defect, and don't show that it glows. A width is at half height, for a Gaussian. It takes one vibration along the line for all those in the cell, and so is narrower than they would give wherever soft and stiff ones both take part. A cross-section is for direct capture by many phonons alone, into one final structure, and is the coefficient over √(3kT/m), with the density-of-states mass. It leaves out capture through excited or hydrogen-like states, other vibrations, Auger capture and light, so a real one can be far larger. The carrier is taken to be in its band, though many oxides trap holes by themselves. A host's atom between the sites, with an empty site beside it, has sometimes just swung aside by about 1 Å, with its bonds whole. A small v is a vacancy.", "notes_with_values_in_HSE06_unless_they_name_another_method": ["In this host HSE06 traps a hole with no defect, about 0.18 eV from its band's edge. So a defect binds one only by as much as its level is deeper than that.", "Some of these results are doubtful; see the notes after them."], "band_gap_eV": {"HSE06": 5.29, "DD-r²SCAN": 6.01, "HISS": 6.14, "r²SCAN": 4.15}, "level_above_valence_band_eV": {"HSE06": 1.36, "DD-r²SCAN": 1.53, "HISS": 1.91, "r²SCAN": 0.32}, "distance_between_the_minima_u½Å": {"HSE06": 4.01, "DD-r²SCAN": 4.03, "HISS": 4.15, "r²SCAN": 3.96}, "longest_move_of_an_atom_Å": {"HSE06": 0.52, "DD-r²SCAN": 0.51, "HISS": 0.56, "r²SCAN": 0.45}, "part_of_each_relaxation_energy_from_ions_beyond_the_cell_eV": 0.27, "states": [{"charge": 0, "net_spin_μB": 0, "structure_in_HSE06": "One O lies between the sites, with 1 O at 1.46 Å, 2 Zr at 2.10 to 2.14 Å and 1 Sr at 2.78 Å. One Sr lies on a 7-fold site of Zr, with 7 O at 2.28 to 2.78 Å. A 3-fold site of O is empty, 1.01 Å from the O and 1.81 Å from the Sr. Those two atoms are 2.78 Å apart.", "relaxation_is_a_rough_one_from_an_extended_curve_in": "HSE06", "relaxation_energy_eV": {"HSE06": 2.41, "DD-r²SCAN": 2.25, "HISS": 2.9, "r²SCAN": 1.0}, "phonon_energy_meV": {"HSE06": 56, "DD-r²SCAN": 55, "HISS": 58, "r²SCAN": 52}, "Huang_Rhys_factor": {"HSE06": 42.0, "DD-r²SCAN": 39.0, "HISS": 49.0, "r²SCAN": 17.0}}, {"charge": -1, "net_spin_μB": 1, "structure_in_HSE06": "One Sr lies on a 7-fold site of Zr, with 7 O at 2.29 to 2.49 Å.", "relaxation_is_a_rough_one_from_an_extended_curve_in": "DD-r²SCAN and r²SCAN", "relaxation_energy_eV": {"HSE06": 4.04, "DD-r²SCAN": 4.22, "HISS": 4.45, "r²SCAN": 3.66}, "phonon_energy_meV": {"HSE06": 37, "DD-r²SCAN": 37, "HISS": 37, "r²SCAN": 33}, "Huang_Rhys_factor": {"HSE06": 100.0, "DD-r²SCAN": 110.0, "HISS": 120.0, "r²SCAN": 110.0}}], "electron_capture": {"reaction": "Sr_Zr(0) + e⁻ → Sr_Zr(-1)", "centre": "neutral", "energy_released_eV": {"HSE06": 3.93, "DD-r²SCAN": 4.48, "HISS": 4.23, "r²SCAN": 3.83}, "barrier_rests_on_an_extended_curve_in": "HSE06, DD-r²SCAN, HISS and r²SCAN", "barrier_on_the_curves_eV": {"HSE06": 0.0, "DD-r²SCAN": 0.0, "HISS": 0.01, "r²SCAN": "0.0 to 0.4, by where the extension begins"}, "Marcus's_barrier_eV": {"HSE06": 0.04, "DD-r²SCAN": 0.12, "HISS": 0.02}, "no_cross_section": "No usable electron–phonon coupling was obtained."}, "hole_capture": {"reaction": "Sr_Zr(-1) + h⁺ → Sr_Zr(0)", "centre": "attractive", "energy_released_eV": {"HSE06": 1.36, "DD-r²SCAN": 1.53, "HISS": 1.91, "r²SCAN": 0.32}, "Marcus's_barrier_eV": {"HSE06": 0.27, "DD-r²SCAN": 0.23, "HISS": 0.21}, "doubts_on_the_cross_section": "The coupling was taken at a minimum beyond the stretch over which the curves follow one orbital, so it may be another orbital's. An attractive centre often captures much faster through its hydrogen-like states.", "direct_multiphonon_cross_section_at_300_K_cm²": {"HSE06": 3.5e-18, "DD-r²SCAN": 3.4e-17, "HISS": 1.9e-17, "r²SCAN": 2.5e-21}, "its_range_among_the_hybrids_in_decades": 1.0, "in_HSE06": {"coupling_eV_per_u½Å": 0.0055, "coupling_taken_at": "Sr_Zr(0)", "Sommerfeld_factor_at_300_K": 13.0, "coefficient_at_300_K_cm³_per_s": 2.2e-11, "cross_section_cm²": {"150 K": 1e-19, "450 K": 2.1e-17}, "its_activation_energy_near_300_K_eV": 0.13}}, "agreement_between_methods": {"the_level_lies": {"in the gap's lower half": "HSE06, DD-r²SCAN, HISS and r²SCAN"}, "the_lower_barrier_on_the_curves_is": {"the electron's": "HSE06, DD-r²SCAN and HISS"}, "the_electron's_capture_is": {"not inverted": "HSE06 and HISS", "inverted": "DD-r²SCAN and r²SCAN"}, "the_hole's_capture_is": {"not inverted": "HSE06, DD-r²SCAN, HISS and r²SCAN"}, "range_of_λ_among_the_hybrids_as_percent_of_its_mean": 13}, "atoms_in_HSE06": {"orbital_that_takes_the_carrier": "By Löwdin's projections at x = 0.4 and one k-point, which can make like atoms differ, it has 43% on O2 (mostly p) and 43% on O1 (mostly p), and 1% on the half of the atoms that is furthest from the defect.", "bonds_and_near_distances_that_change_most_Å_from_0_to_-1": ["O2–O1 1.458 → 2.095", "O1–Sr1 2.784 → 2.388", "Zr3–O1 2.896 → 3.137", "O2–Zr1 2.680 → 2.443", "O2–Zr4 2.364 → 2.200", "Zr1–O12 2.017 → 2.133"], "columns": "atom | place at x = 0, in Å from the defect's middle | move to x = 1, in Å | moments at x = 0 and 1, in μB | Bader charges likewise", "nearest_atoms": ["Sr1 | 1.34 -0.67 0.32 | 0.10 -0.07 -0.02 | 0.00 0.03 | 1.62 1.60", "O1 | -1.14 0.43 -0.32 | 0.45 -0.18 0.21 | 0.00 0.52 | -0.75 -1.02", "O2 | -2.43 0.54 -0.98 | -0.13 0.13 0.01 | 0.00 0.39 | -0.75 -1.15", "Zr1 | -1.42 2.06 0.98 | -0.02 -0.15 -0.17 | 0.00 -0.01 | 2.71 2.72", "Zr2 | -0.91 -0.55 -2.20 | -0.04 0.07 0.13 | 0.00 0.00 | 2.68 2.70", "O3 | 0.26 -2.52 1.07 | 0.03 -0.04 -0.01 | 0.00 0.00 | -1.32 -1.32", "O4 | 2.34 0.80 1.84 | -0.01 0.00 0.01 | 0.00 0.00 | -1.38 -1.38", "O5 | 0.71 -1.55 -1.82 | 0.00 0.01 -0.02 | 0.00 0.00 | -1.32 -1.32", "O6 | 2.74 0.85 -0.99 | 0.03 0.00 -0.01 | 0.00 0.00 | -1.38 -1.38", "O7 | 2.71 -1.96 2.02 | 0.03 -0.02 0.02 | 0.00 0.00 | -1.38 -1.39", "O8 | 3.16 -2.03 -0.81 | 0.04 -0.02 -0.01 | 0.00 0.00 | -1.38 -1.39", "O9 | -0.50 0.99 2.52 | -0.08 0.09 0.07 | 0.00 0.01 | -1.36 -1.35", "O10 | -2.06 -2.05 -0.74 | -0.02 0.01 0.01 | 0.00 0.00 | -1.39 -1.39", "O11 | -2.94 0.68 1.72 | -0.02 -0.02 0.00 | 0.00 0.00 | -1.40 -1.40", "Zr3 | -3.62 -0.93 0.32 | 0.02 0.05 -0.03 | 0.00 0.00 | 2.72 2.73", "Zr4 | -3.21 2.27 -2.39 | 0.00 -0.04 0.03 | 0.00 0.02 | 2.71 2.72", "O12 | -2.54 3.39 2.00 | 0.03 -0.04 -0.04 | 0.00 0.00 | -1.38 -1.40"]}, "curves_in_HSE06": {"columns": "x | Q in u½Å | the cell's energy in eV above its own minimum, of Sr_Zr(0) | of Sr_Zr(-1). Brackets mark a point that the curve leaves out, as one charge's electrons are changing their state there or before it, and a dash one that wasn't obtained.", "points": ["-0.52 | -2.09 | 2.654 | –", "-0.41 | -1.64 | 1.445 | –", "-0.29 | -1.16 | 0.635 | –", "-0.18 | -0.72 | 0.220 | (4.247)", "0.00 | 0.00 | 0.000 | (3.765)", "0.20 | 0.80 | 0.191 | 2.366", "0.40 | 1.60 | 0.635 | 1.219", "0.60 | 2.41 | 1.170 | 0.494", "0.80 | 3.21 | 1.635 | 0.113", "1.00 | 4.01 | (1.929) | 0.000", "1.22 | 4.88 | (2.102) | 0.115", "1.50 | 6.03 | (2.298) | 0.564", "1.82 | 7.30 | – | 1.388", "2.14 | 8.57 | – | 2.726"]}, "host_crystal": {"primitive_cell_Å": ["5.1534 0.0000 -0.0098", "0.0000 5.2249 0.0000", "-0.8617 0.0000 5.2606"], "supercell_matrix": [[-1, -2, -1], [1, -2, 1], [-2, 1, 1]], "nearest_image_Å": 12.5, "means_over_directions_in_r²SCAN": {"optical_permittivity": 4.86, "static_permittivity": 20.1, "mean_longitudinal_optical_phonon_meV": 87}, "masses_of_one_band_and_valley_in_HSE06": {"electron": {"density_of_states": 3.1, "harmonic_mean": 1.4}, "hole": {"density_of_states": 3.3, "harmonic_mean": 2.6}}}, "notes_on_the_results": {"notes_with_values_in_HSE06_unless_they_name_another_method": ["This Sr_Zr(0) lies 0.19 eV above the lowest that was found at that charge, and so is metastable. The level between the two charges' lowest states is at 1.55 eV from the valence band's edge.", "At the other charge's structure Sr_Zr(0) has a lower electronic state than the one whose values are given: by 0.83 eV in DD-r²SCAN (net spin 2 μB), 0.87 eV in HISS (net spin 2 μB) and 0.46 eV in r²SCAN (net spin 2 μB).", "Sr_Zr(-1) is never the lowest charge (a negative U), by at least 0.23 eV: 0 and -2 are equal at 1.32 eV from the valence band's edge.", "In HSE06 and HISS the carrier changes its orbital on the defect between the minima. The curves keep to one orbital, so barriers beyond that change are less sure.", "In r²SCAN the relaxation energy of Sr_Zr(0) is from a calculated point that the curves leave out, where the carrier has partly spread. The extended curve passes above it, at 1.23 eV, since the spreading lowers that point and the extension can overshoot."]}, "run_times": ["HSE06 relaxation and search for lower electronic states in our DFT code, 4 runs (144 atoms): 23 to 51 s each on one H100.", "HSE06 in our DFT code: both charges' relaxations, the points of both curves, and the searches for lower electronic states (144 atoms): 195 s on one H100.", "HSE06 relaxation of the perfect supercell, and band edges in the primitive cell, in our DFT code (144 atoms): 16 s on one H200.", "HSE06 electron–phonon couplings with the band edges in our DFT code (144 atoms): 57 s on one H100.", "DD-r²SCAN in our DFT code: both charges' relaxations, the points of both curves, and the searches for lower electronic states (144 atoms): 261 s on one H100.", "DD-r²SCAN relaxation of the perfect supercell, and band edges in the primitive cell, in our DFT code (144 atoms): 24 s on one H200.", "HISS in our DFT code: both charges' relaxations, the points of both curves, and the searches for lower electronic states (144 atoms): 258 s on one H100.", "HISS relaxation of the perfect supercell, and band edges in the primitive cell, in our DFT code (144 atoms): 33 s on one H200.", "r²SCAN in our DFT code: both charges' relaxations, the points of both curves, and the searches for lower electronic states (144 atoms): 942 s on 32 vCPUs (Intel Xeon 6975P-C).", "r²SCAN relaxation of the perfect supercell, and band edges in the primitive cell, in our DFT code (144 atoms): 12 s on 32 vCPUs (AMD EPYC)."]}